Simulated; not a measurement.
{"formula": "Sc5Ga4", "space_group": "C2/m", "property": "optical response and colour of a metal", "method": {"name": "r²SCAN", "program": "dft", "known_error": "In our tests on 21 metals, its reflectance near 633 nm missed the measured one by 4 percentage points in the median, but by 19 to 28 in copper, TiN and AuAl₂, and in an earlier test by 38 in VN."}, "notes": ["The spectrum is that of independent particles, without local fields or spin–orbit coupling. The free electrons' damping isn't calculated, but taken as 0.1 eV. The transitions between bands are smeared by 0.1 eV, and their lifetimes, which would smooth peaks and dips, are left out.", "A reflectance is a flat surface's at normal incidence, and the colour is that of its mirror reflection in daylight. They and ε are means over polarisations. The film is free-standing and has that mean ε, and the sunlight is AM1.5G. The sphere is far smaller than the wavelength, and a value for a range is a mean over photon energy.", "The lowest plasmon is taken as the first energy at which ε₁ rises through zero with an ε₂ under 2, or under 5 if that zero is sharp. The strongest peak of energy loss can lie far higher. Over 8 eV ε₁ often grazes zero, so the plasmon can be many eV wide, and another zero could have counted. Its energy hasn't been tested against measurement."], "values": {"unscreened_plasma_energy_of_free_electrons_eV": 2.37, "least_unscreened_plasma_energy_over_polarisations_eV": 2.1, "polarisation_of_plasmon_and_onset": "in the direction in which the crystal conducts best", "lowest_plasmon_eV": 14.07, "interband_onset_eV": null, "reflectance_percent": {"450 nm": 41, "550 nm": 45, "633 nm": 51, "650 nm": 54}, "permittivity_at_633_nm": {"ε1": -2.8, "ε2": 12}, "interband_ε2": {"0.5 eV": 52, "0.75 eV": 50, "1 eV": 47, "1.25 eV": 28, "1.5 eV": 19, "2 eV": 12, "3 eV": 9.9, "5 eV": 11}, "plasmonic_quality_−ε1/ε2_at_633_nm": 0.22, "colour_CIELAB": {"L*": 73, "a*": 3, "b*": 5, "C*": 6}, "sunlight_absorbed_by_an_opaque_piece_percent": 45, "daylight_through_a_10_nm_film_percent": 37, "width_of_hyperbolic_range_eV": 0.0, "absorption_of_a_small_sphere_in_water_um2_per_um3": {"400 to 700 nm": 22, "700 to 1350 nm": 5.7}, "mean_interband_ε2_from_800_to_2500_nm": 39}, "structure": {"cell": {"a": 10.144, "b": 4.185, "c": 9.372, "beta": 112.96}, "sites": [["Sc", "2a", 0, 0, 0], ["Sc", "4i", 0.0954, 0, 0.3883], ["Sc", "4i", 0.244, 0, 0.8249], ["Ga", "4i", 0.3741, 0, 0.3891], ["Ga", "4i", 0.4477, 0, 0.1607]], "relaxed_in": "r²SCAN", "starting_structure": "a calculated one from the Alexandria database"}, "ground_state": {"method": "r²SCAN", "program": "dft", "energy_above_hull_meV_per_atom": 39, "magnetic_order": "none"}, "notes_on_the_results": {"notes": ["The free electrons' plasma energy is 2.37 eV (2.7 at 6° from a, 2.3 along b and 2.1 nearly perpendicular to the ab plane). The plasmon is given for light polarised in the direction in which the crystal conducts best. That polarisation's ε₁ first rises through zero at 0.38 eV, but with an ε₂ of 59 that is too damped to count as a plasmon. The lowest zero that is sharp, or has little loss, is the plasmon at 14.07 eV.", "Up to 8 eV, the mean ε₂ of the transitions between bands has a local peak of 11 at 5.1 eV. For light polarised in the direction in which the crystal conducts best, the ε₂ of the transitions between bands is already over 1 at 0.3 eV, the lowest energy that is looked at, so no onset is given. A clear window, in which it stays under 1 just above the plasmon, is looked for only where the plasmon lies under 5 eV.", "At 633 nm, depending on the polarisation, the reflectance runs from 48 to 53%, a contrast of 5 points.", "The absorption of a small sphere of it in water has no strong, clear peak between 0.5 and 5 eV. The sphere's plasmon needs ε₁ near −3.5 and a small ε₂.", "From 2.26 eV to 3.48 eV, ε₁ is negative for one polarisation and positive for another, and that is the widest of several such stretches. But to count as hyperbolic it has to be larger in size than ε₂ in both, and no such range is 0.05 eV wide. Within that stretch it comes nearest at 2.53 eV, where ε is −3.5 + 11i nearly perpendicular to the bc plane and 2.9 + 9.1i along b.", "The remaining notes are on the crystal's structure and ground state.", "Another structure of this formula, one from OQMD in space group P2_1/c, lies 24 meV per atom below the crystal."]}, "run_times": {"this_property": ["r²SCAN single point with independent-particle optics (9 atoms, 384 k-points, 192-point k-mesh for the optics, 133 bands, k·p interpolation between the k-points): 36 s on 16 vCPUs (AMD EPYC)."]}}